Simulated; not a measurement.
{"formula": "OsGe2", "space_group": "C2/m", "property": "relaxed structure and ground state", "method": {"name": "r²SCAN0", "program": "dft", "in_general": "The crystal is relaxed with density functional theory in a plane-wave PAW code, using r²SCAN0, a hybrid of r²SCAN with a quarter of exact exchange, with spin. DFT starts from a learned potential's guess (PET-MAD or PET-OMat) where that lies near the starting structure, and from the starting structure too where the guess goes far. A few collinear magnetic orders are tried wherever a moment survives, and the relaxation keeps the starting symmetry unless such an order lowers it. All this is at 0 K, for perfectly ordered crystals, without zero-point energy, spin–orbit coupling, a Hubbard U or long-range dispersion forces. Here r²SCAN relaxes each crystal first and searches its magnetic orders. r²SCAN0 then relaxes it again on a coarser k-mesh, and its energy is corrected to the usual mesh by the change that r²SCAN shows between the two. In HSE06, where we tested it, that leaves an error of about 2 meV per atom in an insulator, and up to 20 in a metal. Where both functionals give a crystal no moments and a gap of over 0.15 eV, and r²SCAN shows that the coarser mesh displaces its structure, that is corrected in the same way."}, "caution": "Some of these results are doubtful; see the notes after them.", "structure": {"cell": {"a": 8.927, "b": 3.074, "c": 7.665, "beta": 119.19}, "sites": [["Os", "4i", 0.1551, 0, 0.2014], ["Ge", "4i", 0.1435, 0, 0.5315], ["Ge", "4i", 0.3993, 0, 0.1091]], "relaxed_in": "r²SCAN0", "starting_structure": "a calculated one from the Materials Project", "before_relaxation": {"space_group": "C2/m", "cell": {"a": 9.001, "b": 3.114, "c": 7.716, "beta": 119.21}, "sites": [["Os", "4i", 0.1547, 0, 0.2014], ["Ge", "4i", 0.1439, 0, 0.532], ["Ge", "4i", 0.3987, 0, 0.1086]]}}, "values": {"volume_Å3_per_atom": 15.3, "density_g_per_cm3": 12.14, "formation_energy_eV_per_atom": -0.181, "band_gap_eV": 0.94, "least_direct_gap_eV": 1.64, "magnetic_order": "none"}, "notes_on_the_results": {"notes": ["Relaxed OsGe₂: space group C2/m, 6 atoms in the primitive cell, 15.30 Å³ per atom, 12.14 g/cm³", "Neighbours: Os has 8 Ge at 2.49 to 2.67 Å and 3 Os (1 at 2.98 and 2 at 3.07 Å). Ge1 has 3 Ge (1 at 2.36 and 2 at 2.67 Å) and 3 Os (2 at 2.49 and 1 at 2.58 Å). Ge2 has 5 Os (2 at 2.55, 1 at 2.60 and 2 at 2.67 Å) and 5 Ge (2 at 2.81, 1 at 2.99 and 2 at 3.07 Å).", "Formation energy: −0.181 eV per atom, from hcp Os (space group P6_3/mmc) and Ge (space group Fd-3m).", "Magnetism: no moments. No lower state with moments came from a search in r²SCAN, or from a start with high spins in r²SCAN0.", "r²SCAN had relaxed the crystal to 15.70 Å³ per atom.", "Band gap (r²SCAN0): 0.94 eV, indirect, from a point near k = (0, 0.46, 0) to a point near k = (0.9, 0.25, −0.03). The least direct gap is 1.64 eV, at a point near k = (0, 0.45, 0). Here k is in the reciprocal axes of the conventional cell. On this structure r²SCAN has no gap. r²SCAN0 is meant for wide gaps. In our tests, those that it put under 5 eV were 0.8 eV too wide on average."], "on_the_method": {"caveats": ["Here k is in the reciprocal axes of the conventional cell. On this structure r²SCAN has no gap. r²SCAN0 is meant for wide gaps. In our tests, those that it put under 5 eV were 0.8 eV too wide on average."]}}, "run_times": {"this_calculation": ["r²SCAN single point, 7 runs (6 atoms): from 3 s (135 k-points) to 24 s (1,080 k-points) on 4 vCPUs (AMD EPYC), summing to 89 s.", "r²SCAN relaxation (6 atoms, 450 k-points, 6 steps): 8 s on 16 vCPUs (AMD EPYC).", "r²SCAN0 single point, 3 runs (6 atoms): from 20 s (180 k-points) to 50 s (135 k-points) on 16 vCPUs, summing to 91 s.", "r²SCAN0 single point (6 atoms, 135 k-points, spin-polarised): 82 s on 16 vCPUs (AMD EPYC).", "r²SCAN0 relaxation (6 atoms, 135 k-points, 7 steps): 51 s on 16 vCPUs (AMD EPYC).", "r²SCAN single point with band energies, 2 runs (6 atoms, 525 k-points): 6 s (bands at 637 k-points) and 22 s (bands at 2,243 k-points) on 16 vCPUs.", "r²SCAN single point with band energies, 2 runs (6 atoms, 525 k-points): 7 s (bands at 23 k-points) and 7 s (bands at 15 k-points) on 4 vCPUs (AMD EPYC).", "r²SCAN0 single point with band energies (6 atoms, 180 k-points, bands at 6 k-points): 18 s on 16 vCPUs (AMD EPYC).", "Together these used 81 vCPU-minutes."]}}